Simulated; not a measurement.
{"formula": "Ca2ZnP2", "space_group": "P6_3/mmc", "property": "Bader charges", "method": {"name": "r²SCAN, with Bader's analysis of the density", "program": "our DFT code", "known_error": "In our tests on over 100 crystals, our DFT code's and VASP's mean charges of an element differed by 0.01 e in the median, and by about 0.3 e at most, in perchlorates, where our DFT code's match a calculation with all the electrons."}, "notes": ["Sites are numbered by element in the order of the structure's list, and are given only where an element's atoms differ by 0.05 e or more.", "A Bader charge is not an oxidation state: in a salt it's usually smaller, and in an alloy it also counts how the atoms share the space.", "Our own script averages the atoms' charges, and gives any maximum of the density on a bond between two like atoms of a non-metal or metalloid to those atoms."], "structure": {"cell": {"a": 4.125, "c": 15.051}, "sites": [["Ca", "4f", "1/3", "2/3", 0.5966], ["Zn", "2b", 0, 0, 0.25], ["P", "2a", 0, 0, 0], ["P", "2c", "1/3", "2/3", 0.25]], "relaxed_in": "r²SCAN", "starting_structure": "a calculated one from the Open Quantum Materials Database"}, "values": {"mean_charges_e": {"Ca": 1.43, "Zn": 0.43, "P": -1.64}, "charges_of_unlike_sites_e": {"P1": -1.96, "P2": -1.32}, "mean_basin_volumes_Å3": {"Ca": 14.0, "Zn": 16.5, "P": 33.2}}, "ground_state": {"method": "r²SCAN", "program": "our DFT code", "energy_above_hull_meV_per_atom": 70, "magnetic_order": "none"}, "notes_on_the_results": {"notes": ["The remaining notes are on the crystal's structure and ground state.", "The crystal lies 70 meV per atom above another structure of this formula, one built by analogy with a form of Ca₂CdP₂, in space group Cmc2_1.", "At its size, the gap in r²SCAN is typically 20 to 40% too narrow, by our tests, and can be under half the real one."]}, "run_times": {"this_property": ["Our DFT code, r²SCAN single point with Bader charges (10 atoms, 243 k-points): 10 s on 4 vCPUs (Intel Xeon)."]}}